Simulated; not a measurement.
{"formula": "RbSmMo2O8", "space_group": "Pbcn", "property": "point defect", "of": {"defect": "Mo on Sm's site"}, "method": {"name": "HSE06 supercell at one k-point, with the atoms held where r²SCAN left them after a search in PBEsol, and corrected for its size", "program": "VASP 6.6.1, with our DFT code for the band gap and the permittivities, and pydefect 0.10.1 for the correction"}, "notes": ["Each charge's spin was chosen at a k-point that splits degenerate levels, and in PBEsol unless another came close there, so a higher one may be the true one. Only the nearest neighbours are listed, so longer bonds may be left out.", "The remaining notes are on the crystal's structure and ground state.", "Sm is calculated as trivalent, with its 4f electrons held in the core, so their moment and levels are left out. Its PAW file is pslibrary's, regenerated with an added f projector that was set by agreement with VASP.", "Sm's empty 4f level may really lie below the conduction band, and narrow the gap.", "The gap in r²SCAN is usually too narrow, unless a real 4f level lies inside it."], "caution": "Some of these results are doubtful; see the notes after them.", "values": {"host_band_gap_eV": 5.11, "stable_charges": [3, 2, 1, 0], "transition_levels": [{"charges": "+3/+2", "above_valence_band_eV": 0.65, "below_conduction_band_eV": 4.46}, {"charges": "+2/+1", "above_valence_band_eV": 1.96, "below_conduction_band_eV": 3.15}, {"charges": "+1/0", "above_valence_band_eV": 2.94, "below_conduction_band_eV": 2.16}]}, "structure": {"cell": {"a": 5.142, "b": 19.161, "c": 8.147}, "sites": [["Rb", "4c", 0, 0.2282, 0.25], ["Sm", "4c", 0, 0.9945, 0.25], ["Mo", "8d", 0.0208, 0.4011, 0.5134], ["O", "8d", 0.1017, 0.3174, 0.9783], ["O", "8d", 0.2253, 0.4037, 0.3393], ["O", "8d", 0.2473, 0.4641, 0.0019], ["O", "8d", 0.2369, 0.41, 0.6834]], "relaxed_in": "r²SCAN", "starting_structure": "a measured one from the Crystallography Open Database"}, "ground_state": {"method": "r²SCAN", "program": "our DFT code", "energy_above_hull_meV_per_atom": 0, "magnetic_order_without_4f_moments": "none"}, "notes_on_the_results": {"notes": ["Charges from +3 to −1 were calculated, in a supercell of 96 atoms whose images lie 9.6 Å apart. There, at one mean-value k-point, away from Γ, VASP relaxed 24 defect structures with PBEsol, and then, with r²SCAN, the best at each charge that the defect held. A relaxation stops, often at its first step in the second functional, once it is predicted to gain under 4 meV more in the first or 8 meV in the second, and that gain is counted. One that runs out of steps may have up to 50 meV left. The size correction (after Kumagai and Oba) uses a static permittivity taken as 6.3 to 10.8 by axis. In our DFT code's perturbation theory with r²SCAN a polar vibration is too near zero in frequency to fix the permittivity, and that vibration is taken as real and very soft.", "VASP then ran HSE06 on five of the defect's structures and on the perfect cell, with the atoms held. Those are the states that were stable in r²SCAN or might become so, with any other spin that lay lowest in PBEsol but that neither of the two could hold, and the hybrid hasn't tested any other charge. The valence-band top is the perfect cell's highest level, moved by r²SCAN's step from its k-point to the true top, and the gap of 5.1 eV is HSE06's by our DFT code. The 4f electrons of Sm are held in the core, so any band edge, level or trapping that they would bring is left out.", "As the Fermi level rises through the gap, the defect's charge goes from +3 to +2, then +1, then 0. (+3/+2) lies 0.65 eV above the valence-band top and 4.46 eV below the conduction-band bottom. (+2/+1) lies 1.96 eV above the valence-band top and 3.15 eV below the conduction-band bottom. (+1/0) lies 2.94 eV above the valence-band top and 2.16 eV below the conduction-band bottom. No negative state was found to be stable in the gap (though the crossing (0/−1) lies only 0.02 eV inside the conduction band).", "Counting from the valence-band top, the study from r²SCAN's energies, in the same gap, has (+3/+2) at 0.88 eV; (+2/+1) at 2.06 eV; (+1/0) at 2.98 eV; (0/−1) at 5.01 eV.", "At a charge of +3, it has 6 O at 1.85 to 2.12 Å, where Sm had 8 O at 2.34 to 2.55 Å (of which 2 O are now 2.79 to 3.07 Å away), and lies 0.3 Å off the site, and 4 O atoms have moved 0.6 to 0.8 Å towards the defect's site. At a charge of +2, with one unpaired electron and 81% of the atoms' spin on one Mo, it has 6 O at 1.80 to 2.11 Å, where Sm had 8 O at 2.34 to 2.55 Å (of which 2 O are now 3.27 Å away), and lies 0.5 Å off the site, and 2 O atoms have moved 0.8 to 0.9 Å towards the defect's site. At a charge of +1, with two unpaired electrons and 86% of the atoms' spin on one Mo, it has 6 O at 1.93 to 2.10 Å, where Sm had 8 O at 2.34 to 2.55 Å (of which 2 O are now 3.28 to 3.32 Å away), and lies 0.6 Å off the site, and 2 O atoms have moved 0.7 to 0.8 Å towards the defect's site. At a charge of 0, with three unpaired electrons and 85% of the atoms' spin on one Mo, it has 6 O at 2.04 to 2.15 Å, where Sm had 8 O at 2.34 to 2.55 Å (of which 2 O are now 3.29 to 3.36 Å away), and lies 0.6 Å off the site, and 2 O atoms have moved 0.6 to 0.8 Å towards the defect's site.", "At a charge of +2, HSE06 leaves a force of 1.0 eV/Å, net of any in the perfect cell, on an atom, so that state might gain up to some tenths of an eV by relaxing.", "At a charge of +3 at least one starting structure didn't settle, or rearranged the whole cell, and is left out. Where Mo has a partly filled d or f shell, its levels are less sure, since its structures and spins come from semilocal functionals, and a hybrid too can misplace such a shell.", "In the study in r²SCAN, the last hole at a charge of +3 is bound hardly more deeply, if at all, than one that traps itself in the perfect crystal, which gains 0.86 eV with its self-interaction avoided. So it may belong or pass to the host, and that charge may not be stable. In such a compound of Mo, HSE06's gap may be too wide as well as too narrow, and the levels' depths err with it.", "The remaining notes are on the crystal's structure and ground state.", "Learned potentials relaxed some other structures of this formula and put them higher, and DFT didn't calculate them, so one may still be lower."], "on_the_method": {"known_error": "This sort of defect wasn't checked systematically, but donors' levels deeper than 0.1 eV were 0.3 eV from measured ones on average, and anion vacancies' 0.5 eV."}}, "run_times": {"this_property": ["Our DFT code, r²SCAN single point (48 atoms, 12 k-points): 25 s on 4 vCPUs (Intel Xeon).", "Our DFT code, HSE06 single point with band energies (48 atoms, 8 k-points, bands at 1 k-point): 2.6 min on 32 vCPUs (Intel Xeon).", "Our DFT code, r²SCAN single point with band energies (48 atoms, 24 k-points, bands at 4 k-points): 14 s on 16 vCPUs (AMD EPYC).", "Our DFT code, r²SCAN DFPT Γ-point phonons, permittivity and Born charges with their ground state (48 atoms, 12 k-points): 37 min on 16 vCPUs (Intel Xeon).", "pydefect, finite-size charge corrections, 27 runs: 2 to 4 s each on 4 vCPUs, summing to 73 s.", "Its runs, timed or not, include those on the perfect crystal, and the semilocal search for the defect's structures."]}}